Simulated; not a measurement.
{"formula": "Cu2Al2TeS3", "space_group": "C2", "property": "doping limits", "method": {"name": "r²SCAN supercells of the charged native defects, at one k-point, corrected for their size, and set against HSE06's band edges", "program": "VASP 6.6.1, with our DFT code for the band edges and the permittivity, and pydefect 0.10.1 for the correction", "known_error": "Where two crystals' limits differed by 0.75 eV or more, the one with the lower value had reached the higher measured carrier density in 26 of 26 p-type pairs, mostly against three oxides, and 36 of 47 n-type ones, and in wide gaps the limits can be too hopeful by 0.7 eV or more."}, "notes": ["The limits are from vacancies of Cu, Al, Te and S; interstitial Cu, Al, Te and S; the antisites S on Cu, S on Al, Te on Cu, Te on Al, Cu on S, Cu on Te, Al on S, Al on Te, Al on Cu and Cu on Al. Net charges are in brackets, with any spin. With its electrons paired, each is taken at its usual charges, or, if it has none, at growing charges of both signs, up to one that is too great for it, and beyond 4 only as far as its ions' full charges lead. Unpaired electrons are tried where one of those states has a level for them. A listed state needn't be the defect's stable one anywhere in the gap, and at a high charge may include carriers that the host traps beside it. The supercell has 48 atoms, and its images lie 10.2 Å apart. There, at one mean-value k-point, away from Γ, VASP relaxed 118 defect structures with PBEsol, and then, with r²SCAN, each defect's best at each charge that it held. A relaxation stops, often at its first step in the second functional, once it is predicted to gain under 4 meV more in the first or 8 meV in the second, and that gain is counted. One that runs out of steps may have up to 50 meV left. The size correction (after Kumagai and Oba) uses a static permittivity of 8.5 to 9.1 by axis.", "A limit is the Fermi level at which the first of these native defects costs nothing, and says nothing of whether a dopant dissolves or is shallow.", "The remaining notes are on the crystal's structure and ground state.", "r²SCAN puts Cu's and Ag's filled d levels too high, so such a compound's gap is typically 0.6 to 1.1 eV too narrow, and can close."], "structure": {"cell": {"a": 12.073, "b": 5.477, "c": 5.485, "beta": 116.09}, "sites": [["Cu", "4c", 0.1373, 0, 0.8612], ["Al", "4c", 0.1321, 0.5441, 0.4006], ["Te", "2a", 0, 0.2658, 0], ["S", "2b", 0, 0.7727, 0.5], ["S", "4c", 0.25, 0.2785, 0.7402]], "relaxed_in": "r²SCAN", "starting_structure": "a calculated one from the Open Quantum Materials Database"}, "values": {"host_band_gap_eV": 2.38, "p_type_limit_above_valence_band_eV": 0.21, "n_type_limit_below_conduction_band_eV": 1.04, "growth_for_these_limits": "the best for each doping"}, "ground_state": {"method": "r²SCAN", "program": "our DFT code", "energy_above_hull_meV_per_atom": 46, "magnetic_order": "none"}, "notes_on_the_results": {"notes": ["Aligned by the mean electrostatic potential, HSE06's valence-band top lies 0.73 eV below r²SCAN's, and its conduction-band bottom 0.03 eV above r²SCAN's, whose gap is 1.63 eV with the supercell's settings. These values leave out spin–orbit coupling, which hardly changes the ground state's gap. The chemical potentials are bounded by the crystal's competing phases, calculated in our DFT code with r²SCAN at 0 K. Any lower form of its own formula is ignored. These energies put the crystal 46 meV per atom above its competing phases of other formulas, so it is taken as level with them, which narrows the chemical potentials' range or fixes them.", "p-type limit: 0.21 eV, counted from the valence-band top into the gap. With the Fermi level there, Al on Cu (2+) costs nothing. By HSE06's edges that is too near the edge to tell whether p-type doping is hindered. This is with chemical potentials, counted from the elements at 0 K, of −0.18 eV for Cu, −1.52 eV for Al, 0.00 eV for Te and −1.09 eV for S, in equilibrium with elemental Te, solid CuAlS₂ from the Materials Project, solid CuAlTe₂ from the Materials Project and solid CuTe from our own calculations. The limit depends on how stable solid CuTe really is, for which only a predicted structure was used.", "In that growth, with the Fermi level at the valence-band top, the formation energies, in the order in which the donors would pin it, are −0.42 eV for Al on Cu (2+), 1.10 eV for the S vacancy (2+), 1.68 eV for interstitial Al (3+), 1.27 eV for the Te vacancy (2+), 0.66 eV for interstitial Cu (+), 2.93 eV for Al on S (3+), 2.95 eV for Te on Cu (3+), 2.07 eV for Te on Cu (2+, spin 1/2), 1.09 eV for Al on Cu (+, spin 1/2), 3.55 eV for Al on Te (3+), 3.24 eV for Al on S (2+, spin 1/2), 1.77 eV for Te on Al (+), 3.79 eV for Al on Te (2+, spin 1/2), 1.90 eV for Cu on S (+), 2.26 eV for Cu on Te (+), 4.58 eV for S on Al (2+, spin 1/2), 2.33 eV for Te on Cu (+), 2.64 eV for the Te vacancy (+, spin 1/2), 2.78 eV for S on Cu (+), 2.81 eV for the S vacancy (+, spin 1/2), 3.07 eV for Al on S (+), 3.31 eV for S on Al (+) and 3.88 eV for Al on Te (+). Where a defect costs more at a greater charge, by these energies it never takes that charge with the Fermi level in the gap. For interstitial Al (2+) there is only a rough estimate from PBEsol, by which it would pin the Fermi level later. Al on Cu (2+) has 3 S at 2.30 Å and 1 Te at 2.54 Å, where Cu had 3 S at 2.31 to 2.34 Å and 1 Te at 2.56 Å.", "n-type limit: 1.04 eV, counted from the conduction-band bottom into the gap. With the Fermi level there, the Cu vacancy (−) costs nothing. This is with chemical potentials, counted from the elements at 0 K, of 0.00 eV for Cu, −1.33 eV for Al, −0.18 eV for Te and −1.27 eV for S, in equilibrium with elemental Cu, solid CuAlS₂ from the Materials Project, solid CuAlTe₂ from the Materials Project and solid CuTe from our own calculations.", "In that growth, with the Fermi level at the conduction-band bottom, the formation energies, in the order in which the acceptors would pin it, are −1.04 eV for the Cu vacancy (−), −1.12 eV for Cu on Al (2−), −0.39 eV for Cu on Al (−, spin 1/2), −0.50 eV for the Al vacancy (3−), 0.65 eV for the Al vacancy (2−, spin 1/2), 1.29 eV for the S vacancy (2−), 2.32 eV for the Te vacancy (3−, spin 1/2), 1.73 eV for interstitial S (2−), 2.83 eV for Cu on Te (3−), 2.85 eV for Cu on S (3−), 1.91 eV for the Te vacancy (2−), 3.84 eV for Cu on Te (4−, spin 1/2), 3.88 eV for Cu on S (4−, spin 1/2), 2.32 eV for Cu on S (2−, spin 1/2), 1.33 eV for the S vacancy (−, spin 1/2), 2.82 eV for Cu on Te (2−, spin 1/2), 1.45 eV for Cu on S (−), 5.81 eV for Al on S (4−, spin 1/2), 4.56 eV for Al on S (3−), 5.36 eV for Al on Te (3−), 2.00 eV for interstitial S (−, spin 1/2), 4.03 eV for Al on S (2−, spin 1/2), 2.05 eV for the Te vacancy (−, spin 1/2), 4.49 eV for Al on Te (2−, spin 1/2), 2.50 eV for Cu on Te (−), 3.57 eV for Al on S (−) and 4.21 eV for Al on Te (−, spin 1). Where a defect costs more at a greater charge, by these energies it never takes that charge with the Fermi level in the gap. For interstitial Te (2−) there is only a rough estimate from PBEsol, by which it would pin the Fermi level later. Around the Cu vacancy (−), its 3 nearest S (at first 2.31 to 2.34 Å away) move about 0.05 Å outwards, and its nearest Te (at first 2.56 Å away) moves about 0.25 Å inwards.", "The S vacancy (3+), interstitial Cu (2+), S on Cu (3+), S on Cu (2+), S on Al (3+), Te on Al (3+), Te on Al (2+), Cu on S (3+), Cu on S (2+), Cu on Te (3+), Cu on Te (2+), Al on S (5+), Al on S (4+), Al on Te (5+) and Al on Te (4+) are left out, since each doesn't hold that charge here, and takes electrons from the valence band or from distant atoms. Whether a defect holds a charge was tested only in PBEsol or r²SCAN, so a state that is left out might be held with the Fermi level between r²SCAN's band edge and HSE06's. The p-type limit lies beyond r²SCAN's own band edge, so such a state could pin the Fermi level sooner. A hole or an electron in a wide orbital that is made of a band's own states is taken to move with that band's edge from r²SCAN to HSE06. The formation energies above include that change, which is 1.45 eV for S on Al (2+, spin 1/2), 1.45 eV for Te on Cu (3+), 0.73 eV for Te on Cu (2+, spin 1/2), 0.73 eV for the Al vacancy (2−, spin 1/2) and 0.03 eV for Cu on S (2−, spin 1/2)."]}, "run_times": {"this_property": ["Our DFT code, r²SCAN single point (8 atoms, 60 k-points): 9 s on 4 vCPUs (AMD EPYC).", "Our DFT code, HSE06 single point with band energies (8 atoms, 60 k-points, bands at 4 k-points): 75 s on 16 vCPUs (AMD EPYC).", "Our DFT code, r²SCAN single point with band energies (8 atoms, 128 k-points, bands at 4 k-points): 7 s on 4 vCPUs (AMD EPYC).", "Our DFT code, r²SCAN DFPT Γ-point phonons, permittivity and Born charges with their ground state (8 atoms, 96 k-points, further k-points of its own for the field's response): 49 s on 16 vCPUs (AMD EPYC).", "pydefect, finite-size charge corrections, 171 runs: 1 to 5 s each on 4 vCPUs, summing to 7.4 min.", "Its runs, timed or not, include those on the perfect crystal, and any on an element, but not those behind its hull of competing phases."]}}